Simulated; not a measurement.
{"formula": "FeP2TeO8", "space_group": "P-1", "property": "orbital make-up of the electronic states", "method": {"name": "r²SCAN+U (U = 2.5 eV on Fe), with Löwdin's projections of the states", "program": "our DFT code", "known_error": "In our tests on eleven compounds of Cr to Ni, VASP's U, which acts on other orbitals than our DFT code's, gave the d states 1 to 9 points more of the valence edge, in one made the lowest empty state another band's, and moved the d states' centre up by up to 0.4 eV and the anion's p down by up to 0.6 in the five where those were compared, while another choice of orbitals often changes a share by 10 to 60% of itself."}, "notes": ["Our DFT code projects the states on free atoms' orbitals, made orthogonal by Löwdin's method, and our own script averages over energy, so counts and shares are approximate.", "A shell's centre is the mean energy of the middle 80% of its filled states, over all its element's atoms, and its marks are the means around their 10% and 90% points. Its count includes its share of the bonds, so a formally empty shell has one too.", "What a shell has below the lowest energy that is counted, as in the 2s bands of N, O and F, is left out, so its count can be short.", "Energies are from the valence-band top, and states are counted down to −12 eV, or −17 for Te 5s. A shell may have gaps between its marks, so its centre is a mean and needn't be a level. Weight in a distant band can pull a mark far out, and the centre too.", "The U lowers the filled states of the shell that it acts on and raises the empty ones, so these figures depend on its size.", "The shares of the highest filled and the lowest empty state are means over any states that are degenerate with them. Those within 0.3 eV can differ, since a flatter band nearby can outweigh that state.", "The rest of the states lies in shells that aren't named, such as most elements' outer s, or in no orbital, as between the atoms. Most metals' empty p shells aren't projected on, so their neighbours' counts and shares take in part of that weight.", "These states are calculated without spin–orbit coupling, which would split Te 5p.", "The remaining notes are on the crystal's structure and ground state.", "In our tests on oxides, the gap in r²SCAN with a U missed measured ones by 0.5 eV on average, and was about as often too wide as too narrow.", "r²SCAN+U can choose the wrong magnetic order, or give one to a crystal that really has none."], "caution": "The crystal's structure or ground state is in some doubt; see the notes after the results.", "structure": {"cell": {"a": 4.919, "b": 7.071, "c": 9.824, "alpha": 88.55, "beta": 82.3, "gamma": 88.82}, "sites": [["Fe", "2i", 0.0709, 0.1864, 0.2717], ["P", "2i", 0.1077, 0.7498, 0.3957], ["P", "2i", 0.3628, 0.7204, 0.9121], ["Te", "2i", 0.4121, 0.2822, 0.8037], ["O", "2i", 0.1101, 0.7498, 0.5479], ["O", "2i", 0.1812, 0.2902, 0.6373], ["O", "2i", 0.2153, 0.8826, 0.8491], ["O", "2i", 0.262, 0.5364, 0.8451], ["O", "2i", 0.2767, 0.6975, 0.0699], ["O", "2i", 0.2417, 0.9245, 0.3178], ["O", "2i", 0.3175, 0.5904, 0.3292], ["O", "2i", 0.3275, 0.2671, 0.1104]], "relaxed_in": "r²SCAN+U (U = 2.5 eV on Fe)", "starting_structure": "a calculated one from the Materials Project"}, "values": {"filled_shells": {"Fe 3d": {"electrons_per_atom": 6.2, "centre_eV": -3.15, "lower_mark_eV": -6.1, "upper_mark_eV": -0.3}, "P 3p": {"electrons_per_atom": 1.0, "centre_eV": -6.85, "lower_mark_eV": -8.4, "upper_mark_eV": -4.1}, "Te 5s": {"electrons_per_atom": 1.6, "centre_eV": -10.27, "lower_mark_eV": -13.5, "upper_mark_eV": -2.4}, "Te 5p": {"electrons_per_atom": 1.8, "centre_eV": -6.97, "lower_mark_eV": -9.9, "upper_mark_eV": -3.1}, "O 2p": {"electrons_per_atom": 4.9, "centre_eV": -4.69, "lower_mark_eV": -8.3, "upper_mark_eV": -2.3}}, "shares_within_0.3_eV_of_the_valence_band_top_percent": {"Fe 3d": 91, "O 2p": 7, "the rest": 1}, "shares_within_0.3_eV_of_the_conduction_band_bottom_percent": {"Te 5p": 61, "O 2p": 18, "Fe 3d": 4, "P 3p": 2, "Te 5s": 1, "the rest": 14}, "shares_of_the_highest_filled_state_percent": {"Fe 3d": 91, "O 2p": 7, "the rest": 1}, "shares_of_the_lowest_empty_state_percent": {"Te 5p": 63, "O 2p": 17, "P 3p": 3, "Fe 3d": 1, "Te 5s": 1, "the rest": 14}}, "ground_state": {"method": "r²SCAN+U", "program": "our DFT code", "energy_above_hull_meV_per_atom": 46, "magnetic_order": "antiferromagnetic"}, "notes_on_the_results": {"notes": ["The remaining notes are on the crystal's structure and ground state.", "The crystal's relaxation moved far from the starting structure.", "The electrons with a U may settle in several states, and this is the lowest that a search found in this cell."]}, "run_times": {"this_property": ["Our DFT code, r²SCAN+U single point with density of states (48 atoms, 48 k-points, 336-point k-mesh for the density of states, spin-polarised): 10 min on 16 vCPUs (AMD EPYC)."]}}